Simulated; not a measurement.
{"formula": "Sr2TiO4", "space_group": "I4/mmm", "property": "relaxed structure and ground state", "method": {"name": "LAK", "program": "VASP 6.6.1", "in_general": "The crystal is relaxed with density functional theory in VASP, a plane-wave PAW code, using LAK, a meta-GGA functional, with spin. DFT starts from a learned potential's guess (PET-MAD or PET-OMat) where that lies near the starting structure, and from the starting structure too where the guess goes far. A few collinear magnetic orders are tried wherever a moment survives, and the relaxation keeps the starting symmetry unless such an order lowers it. All this is at 0 K, for perfectly ordered crystals, without zero-point energy, spin–orbit coupling, a Hubbard U or long-range dispersion forces. VASP gives the energies, forces and stresses, and our own optimiser moves the atoms and the cell, with the stress corrected for the finite cutoff."}, "values": {"volume_Å3_per_atom": 13.92, "density_g_per_cm3": 4.89, "formation_energy_eV_per_atom": -3.338, "band_gap_eV": 2.53, "least_direct_gap_eV": 2.74, "magnetic_order": "none"}, "structure": {"cell": {"a": 3.915, "c": 12.716}, "sites": [["Sr", "4e", 0, 0, 0.3542], ["Ti", "2a", 0, 0, 0], ["O", "4c", 0, 0.5, 0], ["O", "4e", 0, 0, 0.1576]], "relaxed_in": "LAK", "starting_structure": "a measured one from the Crystallography Open Database", "before_relaxation": {"space_group": "I4/mmm", "cell": {"a": 3.884, "c": 12.6}, "sites": [["Sr", "4e", 0, 0, 0.355], ["Ti", "2a", 0, 0, 0], ["O", "4c", 0, 0.5, 0], ["O", "4e", 0, 0, 0.152]]}}, "measured": ["Measured at an unlisted temperature: a = 3.884 Å and c = 12.600 Å (Miwa et al., Journal of the European Ceramic Society, 2007; COD 1517788). The relaxed volume is 2.5% larger. In the measured cell, the relaxed fractional coordinates put every atom within 0.08 Å of its measured place."], "notes_on_the_results": {"notes": ["Relaxed Sr₂TiO₄: space group I4/mmm, 7 atoms in the primitive cell, 13.92 Å³ per atom, 4.89 g/cm³", "Neighbours: Sr has 9 O (1 at 2.50, 4 at 2.70 and 4 at 2.77 Å). Ti has 6 O (4 at 1.96 and 2 at 2.00 Å) [TiO₆ octahedron]. O1 has 2 Ti at 1.96 Å (180° apart) and 4 Sr at 2.70 Å. O2 has 1 Ti at 2.00 Å and 5 Sr (1 at 2.50 and 4 at 2.77 Å). The shortest Sr–Ti distance is 3.33 Å, Sr–Sr 3.71 Å and Ti–Ti 3.91 Å.", "Formation energy: −3.338 eV per atom, from fcc Sr (space group Fm-3m), ω-Ti (space group P6/mmm, ferrimagnetic in LAK, unlike the real metal; LAK puts this form 16 meV per atom lower than hcp Ti) and O₂ molecules.", "Magnetism: no moments survive from a start with parallel spins.", "Band gap (LAK): 2.53 eV, indirect, from the zone-boundary point k = (0.5, 0.5, 0) to Γ. The least direct gap is 2.74 eV, at Γ. Here k is in the reciprocal axes of the conventional cell."]}, "run_times": {"this_calculation": ["VASP, LAK single point, 2 runs (7 atoms): 86 s (75 k-points, spin-polarised, light settings) and 88 s (243 k-points) on 4 vCPUs (AMD EPYC).", "The learned potential PET-OMat, finite-difference Hessian to precondition DFT's relaxation (7 atoms): 12 s on 4 vCPUs (AMD EPYC).", "VASP, LAK relaxation (7 atoms, 75 k-points, 3 steps): 2.0 min on 4 vCPUs (AMD EPYC).", "VASP, LAK single point with band energies (7 atoms, 100 k-points, bands at 75 k-points): 3.0 min on 4 vCPUs (AMD EPYC).", "Together these used 32 vCPU-minutes."]}}